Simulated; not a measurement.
{"material": "amorphous SiO₂/largely crystalline HfO₂ with an oxide layer of 75% Sm and 25% Ta", "family": "dipole layers between amorphous silica and largely crystalline hafnia", "design": {"dopant": "Sm", "codopant": "Ta", "share": 25}, "added_cations_1e14_per_cm2": {"Sm": 5.44, "Ta": 1.81}, "method": "Learned potentials made this structure. NEP89 quenched the two films, and PET-MAD relaxed them, and then, with every mass set to 25 u, melted the middle of the stack at 5000 K, held it at 3200 K for 4.5 ps, cooled it to 1400 K in 9 ps and then to 100 K, and relaxed it. r²SCAN in our DFT code at 500 eV (PAW, Γ point, dipole correction) then relaxed it for up to 12 steps, towards 0.12 eV/Å. Atoms tagged 0 stayed where the potentials put them, and those tagged 2 moved as one body. The undoped stacks' and crystalline oxides' values were calculated beforehand in our DFT code, with the same PAW files. A threshold shift is the vacuum step of a blank, which is the same stack with a layer of HfO₂, less this stack's. The learned potential is poor for open 4f shells, so it melted Y in place of Sm, and only the DFT relaxation tells the two apart. There Sm is trivalent, with its 4f electrons held in the core, so their levels are left out of the gap.", "check_against_measurements": "This method missed its check: for six elements, differences between mean shifts were 0.32 V off, where 0.25 was allowed and predicting no change gives 0.44. That supports a large change's direction, and not its size. The other quantities are unchecked. No measured shift was compared for Sm.", "limits": "There is no silicon channel, gate metal or fixed charge, and the layer was put at the interface by hand. The potentials have no explicit long-range electrostatics. PET-MAD's energies favour large dipoles more than r²SCAN's do, so it probably exaggerates differences between layers. The slab's free faces can set its gap. The melt's height is fixed by an assumed volume for each oxide, which the added thickness mostly repeats.", "note": "This is one small glass. Its step scatters from glass to glass by 0.6 to 1.2 V, depending on the layer, so only the mean of many is a prediction. A state's shares are as our DFT code divides it among the atoms, and another division would give other shares.", "caution": "Some of these results are doubtful; see the notes after them.", "zero_of_the_shifts": "The blank only adds HfO₂ to HfO₂, which should shift nothing, yet its vacuum step lies 0.26 ± 0.05 V from that of the stack with no layer, for an unknown cause. So the zero of these shifts is unsure by about that much, and those from the blank were mostly more negative than the measured ones.", "threshold_shift_of_all_cells_V": {"mean": -0.351, "standard_error": 0.07, "cells": 128, "mean_from_the_stack_with_no_layer": -0.087}, "r2SCAN": {"vacuum_step_hafnia_less_silica_eV": -1.246, "slab_gap_eV": 4.273, "highest_filled_state_shares": {"O": 0.95, "Si": 0.0, "Hf": 0.04, "Sm": 0.0, "Ta": 0.0}, "lowest_empty_state_shares": {"O": 0.45, "Si": 0.0, "Hf": 0.14, "Sm": 0.27, "Ta": 0.14}, "threshold_shift_V": 0.016, "largest_force_left_eV_per_angstrom": 0.098, "dopants": {"Sm": {"effective_coordination_number": 5.68, "oxygen_bond_angstrom": 2.341, "share_of_its_oxygens_on_Si": 0.08, "share_of_its_oxygens_on_Hf": 0.76}, "Ta": {"effective_coordination_number": 4.29, "oxygen_bond_angstrom": 1.906, "share_of_its_oxygens_on_Si": 0.1, "share_of_its_oxygens_on_Hf": 0.6}}, "Si_O_Si_bridges": 46, "oxygens_on_one_Si": 4, "O_O_bonds": 0}, "structure_from_the_learned_potentials": {"cell_angstrom": [10.5, 10.5, 30.0], "elements": "O Si O O Si Si O O O O O Si O Si O Si O O Si O O O O Si Si O Si O Si O Si O O O Si Si O O Si O O O Si O Si O Si Si Si O O O Si Si O O O Si O O O O O O O Si O O O O O O O O O Hf Hf O O O O O O O O Hf O O O O O O O Hf O O O O O O Hf Hf O O O O Hf O Hf Hf O O O Hf Hf O O O O Hf O O O Hf O Hf O O O Hf Hf Hf O Hf O Hf O Hf Hf Hf Hf O O Hf O Sm O Ta O O O O Sm O O Sm O Ta O Sm Sm Sm O O O O", "tags": "1000001100100110001011011011110010101011100100010011000011100010000010102122111222221221122212122111122111111221111212211121222222222211112211111111111111111111111111", "positions_angstrom": [[8.405, 9.283, 9.852], [5.124, 1.172, 6.464], [5.323, 3.706, 8.802], [8.865, 1.651, 6.167], [7.66, 2.62, 6.686], [10.136, 1.412, 7.137], [6.794, 9.512, 11.898], [3.989, 0.369, 10.598], [8.237, 4.099, 6.433], [4.528, 6.225, 8.808], [10.296, 8.655, 12.287], [8.641, 9.618, 8.294], [7.549, 8.554, 5.442], [4.724, 1.461, 11.511], [3.628, 2.599, 11.874], [0.167, 6.698, 8.828], [8.772, 8.165, 7.592], [3.753, 8.69, 9.269], [2.922, 10.029, 9.729], [9.89, 0.076, 8.015], [1.499, 2.611, 10.176], [5.428, 0.937, 12.881], [0.75, 8.021, 8.032], [9.77, 7.212, 11.803], [0.857, 9.883, 12.282], [2.434, 0.303, 8.328], [7.376, 8.484, 10.822], [8.169, 7.302, 11.601], [2.465, 3.495, 11.157], [3.262, 4.494, 10.189], [5.025, 7.752, 8.852], [9.002, 6.321, 5.623], [5.983, 1.941, 10.568], [10.246, 2.674, 8.166], [9.38, 1.575, 11.7], [6.013, 2.256, 8.999], [0.061, 0.809, 12.516], [3.163, 4.462, 7.404], [10.424, 2.472, 9.794], [1.612, 4.28, 12.279], [7.321, 10.164, 14.392], [3.552, 1.296, 6.084], [1.809, 5.321, 7.102], [1.549, 9.77, 13.756], [9.44, 5.14, 6.652], [1.423, 5.681, 8.655], [2.34, 0.419, 6.718], [0.703, 4.96, 13.455], [8.935, 7.883, 5.983], [7.305, 10.165, 7.569], [1.726, 9.795, 10.871], [0.088, 3.882, 14.515], [4.047, 4.688, 8.796], [1.264, 8.144, 6.483], [5.156, 1.198, 8.102], [0.493, 4.634, 6.382], [6.182, 7.866, 9.96], [6.905, 0.223, 12.956], [9.66, 3.142, 11.153], [9.471, 5.82, 8.129], [0.996, 1.225, 6.312], [10.416, 8.448, 5.579], [10.133, 6.041, 12.863], [2.024, 6.709, 6.236], [6.22, 2.295, 5.974], [6.49, 9.203, 6.521], [7.465, 2.416, 8.29], [5.609, 8.139, 7.376], [10.439, 6.937, 10.371], [2.268, 9.375, 6.195], [9.703, 1.04, 10.183], [5.518, 10.246, 5.786], [4.427, 5.094, 24.508], [5.099, 5.095, 20.82], [6.912, 10.343, 22.74], [8.387, 3.344, 24.127], [4.322, 7.019, 20.491], [8.275, 8.647, 20.595], [2.883, 6.225, 19.338], [1.662, 3.34, 22.741], [4.43, 8.592, 24.504], [6.909, 3.344, 22.745], [9.634, 3.352, 22.54], [4.43, 1.593, 24.505], [4.905, 7.771, 18.637], [5.797, 5.094, 23.035], [4.387, 10.345, 22.548], [10.479, 3.341, 18.767], [8.166, 10.168, 18.496], [1.662, 6.84, 22.744], [1.987, 1.588, 24.555], [9.682, 1.595, 24.493], [0.314, 1.623, 20.835], [0.548, 5.091, 23.026], [0.255, 6.826, 18.833], [7.241, 8.594, 24.556], [1.986, 5.088, 24.556], [3.019, 1.559, 20.651], [5.568, 10.322, 19.006], [5.596, 1.607, 20.841], [1.599, 1.615, 19.094], [0.552, 8.589, 23.024], [4.383, 6.846, 22.549], [8.072, 7.036, 18.692], [0.249, 8.624, 20.861], [0.4, 5.052, 20.885], [9.498, 10.332, 20.327], [5.426, 2.975, 18.592], [8.118, 9.983, 16.201], [0.552, 1.59, 23.023], [7.242, 1.592, 24.555], [0.365, 10.456, 18.864], [8.291, 1.685, 20.143], [4.142, 10.387, 20.474], [6.823, 1.438, 18.726], [1.987, 8.591, 24.555], [5.674, 8.559, 20.918], [6.911, 6.843, 22.745], [1.664, 10.341, 22.738], [4.357, 3.218, 20.377], [6.436, 0.689, 16.788], [2.47, 7.889, 16.974], [9.68, 5.096, 24.501], [9.355, 3.394, 20.496], [9.682, 8.592, 24.496], [8.388, 6.842, 24.128], [4.382, 3.349, 22.55], [9.635, 6.844, 22.539], [7.24, 5.093, 24.558], [3.132, 3.339, 24.134], [8.388, 10.342, 24.125], [5.799, 1.593, 23.033], [9.638, 10.344, 22.539], [3.134, 10.339, 24.131], [3.077, 8.648, 20.69], [7.925, 6.61, 16.747], [2.986, 0.01, 18.688], [9.357, 6.852, 20.365], [3.134, 6.839, 24.134], [5.8, 8.594, 23.033], [6.851, 8.608, 19.112], [8.366, 5.056, 20.445], [2.663, 3.516, 19.239], [1.268, 5.01, 19.018], [1.345, 2.159, 16.833], [4.582, 9.818, 17.065], [7.758, 2.887, 17.469], [6.18, 4.007, 16.89], [1.825, 5.151, 17.054], [9.162, 8.102, 16.049], [4.434, 4.186, 16.144], [2.906, 0.037, 15.983], [9.747, 3.246, 16.505], [6.08, 5.611, 17.748], [6.682, 8.465, 16.863], [3.839, 6.25, 17.346], [9.876, 0.582, 15.778], [1.363, 0.618, 15.201], [7.249, 4.887, 15.635], [0.667, 6.871, 16.086], [1.646, 8.614, 19.053], [2.4, 3.667, 15.479], [1.746, 5.758, 14.443], [2.018, 1.972, 14.217], [7.991, 1.334, 12.438], [9.571, 5.471, 16.749]]}, "structure_after_r2SCAN": {"cell_angstrom": [10.5, 10.5, 30.0], "elements": "O Si O O Si Si O O O O O Si O Si O Si O O Si O O O O Si Si O Si O Si O Si O O O Si Si O O Si O O O Si O Si O Si Si Si O O O Si Si O O O Si O O O O O O O Si O O O O O O O O O Hf Hf O O O O O O O O Hf O O O O O O O Hf O O O O O O Hf Hf O O O O Hf O Hf Hf O O O Hf Hf O O O O Hf O O O Hf O Hf O O O Hf Hf Hf O Hf O Hf O Hf Hf Hf Hf O O Hf O Sm O Ta O O O O Sm O O Sm O Ta O Sm Sm Sm O O O O", "tags": "1000001100100110001011011011110010101011100100010011000011100010000010102122111222221221122212122111122111111221111212211121222222222211112211111111111111111111111111", "positions_angstrom": [[8.398, 9.303, 9.851], [5.124, 1.172, 6.464], [5.323, 3.706, 8.802], [8.865, 1.651, 6.167], [7.66, 2.62, 6.686], [10.136, 1.412, 7.137], [6.785, 9.578, 11.875], [4.014, 0.362, 10.611], [8.237, 4.099, 6.433], [4.528, 6.225, 8.808], [10.296, 8.742, 12.274], [8.641, 9.618, 8.294], [7.549, 8.554, 5.442], [4.766, 1.463, 11.498], [3.705, 2.643, 11.791], [0.167, 6.698, 8.828], [8.772, 8.165, 7.592], [3.753, 8.69, 9.269], [2.938, 10.035, 9.728], [9.89, 0.076, 8.015], [1.578, 2.552, 10.099], [5.483, 1.008, 12.886], [0.75, 8.021, 8.032], [9.772, 7.303, 11.786], [0.918, 9.916, 12.298], [2.434, 0.303, 8.328], [7.364, 8.524, 10.823], [8.164, 7.365, 11.636], [2.506, 3.474, 11.07], [3.267, 4.53, 10.162], [5.025, 7.752, 8.852], [9.002, 6.321, 5.623], [6.028, 1.913, 10.554], [10.246, 2.674, 8.166], [9.473, 1.598, 11.692], [6.013, 2.256, 8.999], [0.149, 0.86, 12.544], [3.163, 4.462, 7.404], [10.49, 2.444, 9.773], [1.617, 4.337, 12.068], [7.43, 10.252, 14.347], [3.552, 1.296, 6.084], [1.809, 5.321, 7.102], [1.645, 9.77, 13.751], [9.44, 5.14, 6.652], [1.423, 5.681, 8.655], [2.34, 0.419, 6.718], [0.872, 5.1, 13.276], [8.935, 7.883, 5.983], [7.305, 10.165, 7.569], [1.755, 9.803, 10.872], [0.383, 4.013, 14.337], [4.047, 4.688, 8.796], [1.264, 8.144, 6.483], [5.156, 1.198, 8.102], [0.493, 4.634, 6.382], [6.173, 7.88, 9.972], [6.968, 0.291, 12.926], [9.736, 3.146, 11.102], [9.471, 5.82, 8.129], [0.996, 1.225, 6.312], [10.416, 8.448, 5.579], [10.211, 6.149, 12.824], [2.024, 6.709, 6.236], [6.22, 2.295, 5.974], [6.49, 9.203, 6.521], [7.465, 2.416, 8.29], [5.609, 8.139, 7.376], [10.409, 6.995, 10.349], [2.268, 9.375, 6.195], [9.814, 1.007, 10.202], [5.518, 10.246, 5.786], [4.995, 5.406, 24.281], [5.607, 5.403, 20.568], [7.48, 10.655, 22.513], [8.954, 3.656, 23.9], [4.822, 7.318, 20.273], [8.822, 8.938, 20.377], [3.349, 6.564, 19.114], [2.23, 3.652, 22.514], [4.997, 8.904, 24.278], [7.477, 3.657, 22.518], [10.202, 3.664, 22.313], [4.998, 1.905, 24.278], [5.44, 8.008, 18.453], [6.365, 5.406, 22.808], [4.955, 10.658, 22.321], [11.034, 3.623, 18.564], [8.65, 10.467, 18.299], [2.23, 7.152, 22.517], [2.555, 1.9, 24.328], [10.25, 1.908, 24.266], [0.877, 1.939, 20.626], [1.116, 5.403, 22.8], [0.747, 7.132, 18.606], [7.809, 8.907, 24.329], [2.554, 5.4, 24.33], [3.55, 1.884, 20.447], [6.083, 10.57, 18.805], [6.141, 1.916, 20.601], [2.124, 1.944, 18.891], [1.119, 8.902, 22.797], [4.951, 7.158, 22.322], [8.589, 7.288, 18.494], [0.796, 8.938, 20.647], [0.947, 5.353, 20.64], [10.035, 10.626, 20.122], [5.866, 3.232, 18.38], [8.511, 10.249, 16.059], [1.12, 1.902, 22.796], [7.81, 1.905, 24.328], [0.87, 10.805, 18.637], [8.838, 1.947, 20.031], [4.667, 10.708, 20.258], [7.317, 1.715, 18.661], [2.555, 8.904, 24.328], [6.22, 8.828, 20.708], [7.479, 7.155, 22.518], [2.232, 10.653, 22.511], [4.855, 3.54, 20.144], [6.945, 1.08, 16.623], [3.102, 8.203, 16.65], [10.248, 5.408, 24.274], [9.902, 3.691, 20.285], [10.25, 8.904, 24.269], [8.956, 7.154, 23.901], [4.95, 3.661, 22.323], [10.202, 7.156, 22.312], [7.808, 5.405, 24.331], [3.7, 3.651, 23.907], [8.956, 10.654, 23.898], [6.367, 1.905, 22.806], [10.206, 10.656, 22.312], [3.702, 10.652, 23.904], [3.624, 8.984, 20.487], [8.482, 6.828, 16.566], [3.53, 0.372, 18.458], [9.898, 7.144, 20.154], [3.702, 7.152, 23.907], [6.368, 8.906, 22.806], [7.366, 8.868, 18.915], [8.905, 5.347, 20.259], [3.178, 3.856, 19.004], [1.754, 5.339, 18.719], [1.808, 2.385, 16.573], [5.068, 10.095, 16.78], [8.251, 3.183, 17.54], [6.722, 4.172, 16.695], [2.37, 5.439, 16.754], [9.599, 8.386, 15.819], [5.015, 4.343, 15.843], [3.257, 0.271, 15.727], [10.134, 3.491, 16.346], [6.648, 5.834, 17.458], [7.18, 8.716, 16.722], [4.414, 6.475, 17.076], [10.203, 0.877, 15.644], [1.673, 0.85, 15.054], [7.964, 4.915, 15.505], [1.207, 7.293, 15.697], [2.198, 8.909, 18.788], [2.891, 3.875, 15.138], [2.04, 5.924, 14.07], [2.273, 2.098, 13.924], [8.06, 1.383, 12.388], [10.172, 5.819, 16.573]]}, "notes_on_the_results": {"known_limit": "Where our DFT code holds a lanthanide's 4f shell in the core, it uses pslibrary's PAW files with an added f projector. That projector was set by agreement with VASP, so a repeat in VASP isn't wholly independent. "}, "run_times": ["melt and quench of 2 cells with the learned potential PET-MAD, 64 runs (166 atoms): 3,091 to 5,809 s each on 4 vCPUs (AMD EPYC, Intel Xeon).", "r²SCAN relaxation in our DFT code, 128 runs (166 atoms): 147 to 1,119 s each on 16 vCPUs (AMD EPYC, Intel Xeon).", "HSE06 single point in our DFT code, 4 runs (166 atoms): 480 to 665 s each on 16 vCPUs (AMD EPYC)."]}